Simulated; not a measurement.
{"formula": "LiBiIn4S8", "space_group": "R3m", "property": "spin–orbit splittings at the band edges", "method": {"name": "r²SCAN with spin–orbit coupling", "program": "dft", "known_error": "In our tests on 11 semiconductors with no atom heavier than tellurium, r²SCAN's split-off energies were typically 5% under the measured ones (in Carrier and Wei, arXiv:cond-mat/0403409), while its gaps are usually too narrow, and its spin splittings have had only one test against measurement (Sakano et al., arXiv:1205.3005)."}, "notes": ["The bands, and so the gap, were made self-consistent with spin–orbit coupling, with no atom moved.", "Coordinates of k are in the reciprocal axes of the conventional cell.", "The remaining notes are on the crystal's structure and ground state.", "Without spin–orbit coupling, the gap in r²SCAN of a compound of Pb, Bi or Po can be far wider than the real one, as it is in PbTe and Bi₂Te₃."], "caution": "Some of these results are doubtful; see the notes after them.", "structure": {"cell": {"a": 7.738, "c": 19.134}, "sites": [["Li", "3a", 0, 0, 0], ["Bi", "3a", 0, 0, 0.368], ["In", "3a", 0, 0, 0.7507], ["In", "9b", 0.1585, 0.8415, 0.209], ["S", "3a", 0, 0, 0.1308], ["S", "3a", 0, 0, 0.6167], ["S", "9b", 0.1606, 0.8394, 0.4662], ["S", "9b", 0.1705, 0.8295, 0.9509]], "relaxed_in": "r²SCAN", "starting_structure": "a calculated one from the Alexandria database"}, "values": {"r²SCAN_gap_without_the_coupling_eV": 0.37, "r²SCAN_gap_with_the_coupling_eV": 0.34, "valence_top_at": "near k = (0.21, 0.21, 1.5)", "conduction_bottom_at": "Γ", "valence_spin_splitting_meV": 4, "conduction_spin_splitting_meV": 0, "conduction_spin_splitting_coefficient_α_eV_Å": "under 0.05"}, "ground_state": {"method": "r²SCAN", "program": "dft", "energy_above_hull_meV_per_atom": 26, "magnetic_order": "none"}, "notes_on_the_results": {"notes": ["In so narrow a gap the coupling may have inverted the bands, which this calculation doesn't check.", "Without the coupling, neither edge is a threefold level that lies clear of the other bands, so no split-off energy is given.", "Spins at the valence edge: the band's two branches lie 3.6 meV apart. The edge is a valley away from the k-points at which time reversal makes them meet, so it has no linear coefficient. Of such points the band comes nearest to the edge at the zone-boundary point k = (0, 0.5, 1), 25 meV lower, near which its branches part by 2αk, with α of 0.09 eV Å roughly along [1 2 1] and next to nothing across it.", "Spins at the conduction edge: the band's two branches lie within 1 meV of each other. Near Γ they have no splitting that is linear in k, or one with a coefficient under 0.05 eV Å. The fit gives about 0.041, which is too small to be resolved here."]}, "run_times": {"this_property": ["r²SCAN+SOC single point with band energies (14 atoms, 4×4×4 k-mesh, with a search for the band edges over many further k-points): 90 s on 16 vCPUs (Intel Xeon)."]}}